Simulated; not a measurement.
{"series": "A molecule breaks one of a surface atom's bonds (the etchant: HCl; the surface: β-Si₃N₄(0001) with 6.0 NH₂ and 6.0 NH per nm²; the site: 1; the bond: to NH₂; the atom's end groups: (NH₂); the atom's bonds to the solid: 3)", "what_changes": "the proton's relay", "about": "These values are gathered from the members' own records, and the series may have further members that aren't given here. A pair of members is compared in the methods that have both. The methods disagree on it if two put it in opposite orders, each by more than any stated margin, and it's otherwise too close to tell if one is within that margin. Signs are counted likewise. A percentage is null where the mean size is within the margin. Agreement between methods doesn't show that they're right.", "quantities": [{"quantity": "the barrier from the lowest earlier minimum on the surface to the saddle, in eV", "methods_and_checks": ["Plane-wave PAW DFT on slabs in the DFT code, with no zero-point terms. A learned potential proposed the structures, r²SCAN+rVV10 converged them, and any other method is a single point on those. Where 17 saddles from the same search were set against experiments, mostly for small molecules on silicon and metals, r²SCAN+rVV10's energy from the gas was off by 0.38 eV on average (70% of their mean size), and too low in 16. Against seven measured activation energies of eliminations from silanes, halodisilanes and germanes in the gas, r²SCAN+rVV10 with zero-point terms was off by 0.18 eV on average (8%), and missed our mark on the changes between like reactions (0.28 eV off, or about 100% of their mean size). On those molecules ωB97M-V (7%) and CCSD(T) (5%) met our marks. The highest step of one atom's removal didn't predict the measured activation energies of eight whole etches of Si and SiO₂, and missed our mark. Three of those, all by halogens or their atoms, had a stage for which no path to a stable product was found, and the other five were off by 0.8 eV on average (about 80%). RPBE has no dispersion term, so can put a state that dispersion binds, as it does a large adsorbed molecule, far too high. The methods' agreement is therefore also counted without it. A value “on a cluster” is a hybrid's on the slab, corrected to the named method on a cluster that is cut from it, and so isn't independent of that hybrid's."], "members": [{"member": "H₂O", "note": "Its own record lists a doubt. Its path starts with one bond already parted, for which no saddle was located. In its adsorbed complex a proton is shared or has passed to a base.", "r²SCAN+rVV10": 2.07, "CCSD(T) on a cluster": 2.13, "HSE06-D3(BJ)": 2.18, "rev-vdW-DF2": 1.95, "RPBE": 2.0, "ωB97M-V": 2.03}, {"member": "none", "note": "Its own record lists a doubt. Its path starts with one bond already parted, for which no saddle was located. In its adsorbed complex a proton is shared or has passed to a base.", "r²SCAN+rVV10": 1.85, "CCSD(T) on a cluster": 1.82, "HSE06-D3(BJ)": 1.92, "rev-vdW-DF2": 1.77, "RPBE": 1.95, "ωB97M-V": 1.76}], "agreement": {"margin": 0.03, "all methods but CCSD(T) on a cluster and RPBE": {"on_each_member's_sign": {"agree": 2, "disagree": 0}, "on_each_pair's_order": {"agree": 1, "disagree": 0}}, "all methods": {"on_each_member's_sign": {"agree": 2, "disagree": 0}, "on_each_pair's_order": {"agree": 1, "disagree": 0}}, "HSE06-D3(BJ) against r²SCAN+rVV10": {"on_each_member's_sign": {"agree": 2, "disagree": 0}, "on_each_pair's_order": {"agree": 1, "disagree": 0}, "mean_difference": 0.09, "mean_absolute_difference_as_percent_of_the_mean_size": 4.6, "mean_absolute_difference_in_changes_between_members_as_percent_of_their_mean_size": 18.2}, "rev-vdW-DF2 against r²SCAN+rVV10": {"on_each_member's_sign": {"agree": 2, "disagree": 0}, "on_each_pair's_order": {"agree": 1, "disagree": 0}, "mean_difference": -0.1, "mean_absolute_difference_as_percent_of_the_mean_size": 5.1, "mean_absolute_difference_in_changes_between_members_as_percent_of_their_mean_size": 18.2}, "ωB97M-V against r²SCAN+rVV10": {"on_each_member's_sign": {"agree": 2, "disagree": 0}, "on_each_pair's_order": {"agree": 1, "disagree": 0}, "mean_difference": -0.065, "mean_absolute_difference_as_percent_of_the_mean_size": 3.3, "mean_absolute_difference_in_changes_between_members_as_percent_of_their_mean_size": 22.7}, "CCSD(T) on a cluster against r²SCAN+rVV10": {"on_each_member's_sign": {"agree": 2, "disagree": 0}, "on_each_pair's_order": {"agree": 1, "disagree": 0}, "mean_difference": 0.015, "mean_absolute_difference_as_percent_of_the_mean_size": 2.3, "mean_absolute_difference_in_changes_between_members_as_percent_of_their_mean_size": 40.9}, "RPBE against r²SCAN+rVV10": {"on_each_member's_sign": {"agree": 2, "disagree": 0}, "on_each_pair's_order": {"agree": 1, "disagree": 0}, "mean_difference": 0.015, "mean_absolute_difference_as_percent_of_the_mean_size": 4.3, "mean_absolute_difference_in_changes_between_members_as_percent_of_their_mean_size": 77.3}}}, {"quantity": "the largest rise on the whole way from the reactants to the products, any desorption included, in eV", "methods_and_checks": ["Plane-wave PAW DFT on slabs in the DFT code, with no zero-point terms. A learned potential proposed the structures, r²SCAN+rVV10 converged them, and any other method is a single point on those. Where 17 saddles from the same search were set against experiments, mostly for small molecules on silicon and metals, r²SCAN+rVV10's energy from the gas was off by 0.38 eV on average (70% of their mean size), and too low in 16. Against seven measured activation energies of eliminations from silanes, halodisilanes and germanes in the gas, r²SCAN+rVV10 with zero-point terms was off by 0.18 eV on average (8%), and missed our mark on the changes between like reactions (0.28 eV off, or about 100% of their mean size). On those molecules ωB97M-V (7%) and CCSD(T) (5%) met our marks. The highest step of one atom's removal didn't predict the measured activation energies of eight whole etches of Si and SiO₂, and missed our mark. Three of those, all by halogens or their atoms, had a stage for which no path to a stable product was found, and the other five were off by 0.8 eV on average (about 80%). RPBE has no dispersion term, so can put a state that dispersion binds, as it does a large adsorbed molecule, far too high. The methods' agreement is therefore also counted without it. A value “on a cluster” is a hybrid's on the slab, corrected to the named method on a cluster that is cut from it, and so isn't independent of that hybrid's."], "members": [{"member": "H₂O", "note": "Its own record lists a doubt. Its path starts with one bond already parted, for which no saddle was located. In its adsorbed complex a proton is shared or has passed to a base.", "r²SCAN+rVV10": 2.07, "CCSD(T) on a cluster": 2.13, "HSE06-D3(BJ)": 2.18, "rev-vdW-DF2": 1.95, "RPBE": 2.0, "ωB97M-V": 2.03}, {"member": "none", "note": "Its own record lists a doubt. Its path starts with one bond already parted, for which no saddle was located. In its adsorbed complex a proton is shared or has passed to a base.", "r²SCAN+rVV10": 1.85, "CCSD(T) on a cluster": 1.82, "HSE06-D3(BJ)": 1.92, "rev-vdW-DF2": 1.77, "RPBE": 1.95, "ωB97M-V": 1.76}], "agreement": {"margin": 0.03, "all methods but CCSD(T) on a cluster and RPBE": {"on_each_member's_sign": {"agree": 2, "disagree": 0}, "on_each_pair's_order": {"agree": 1, "disagree": 0}}, "all methods": {"on_each_member's_sign": {"agree": 2, "disagree": 0}, "on_each_pair's_order": {"agree": 1, "disagree": 0}}, "HSE06-D3(BJ) against r²SCAN+rVV10": {"on_each_member's_sign": {"agree": 2, "disagree": 0}, "on_each_pair's_order": {"agree": 1, "disagree": 0}, "mean_difference": 0.09, "mean_absolute_difference_as_percent_of_the_mean_size": 4.6, "mean_absolute_difference_in_changes_between_members_as_percent_of_their_mean_size": 18.2}, "rev-vdW-DF2 against r²SCAN+rVV10": {"on_each_member's_sign": {"agree": 2, "disagree": 0}, "on_each_pair's_order": {"agree": 1, "disagree": 0}, "mean_difference": -0.1, "mean_absolute_difference_as_percent_of_the_mean_size": 5.1, "mean_absolute_difference_in_changes_between_members_as_percent_of_their_mean_size": 18.2}, "ωB97M-V against r²SCAN+rVV10": {"on_each_member's_sign": {"agree": 2, "disagree": 0}, "on_each_pair's_order": {"agree": 1, "disagree": 0}, "mean_difference": -0.065, "mean_absolute_difference_as_percent_of_the_mean_size": 3.3, "mean_absolute_difference_in_changes_between_members_as_percent_of_their_mean_size": 22.7}, "CCSD(T) on a cluster against r²SCAN+rVV10": {"on_each_member's_sign": {"agree": 2, "disagree": 0}, "on_each_pair's_order": {"agree": 1, "disagree": 0}, "mean_difference": 0.015, "mean_absolute_difference_as_percent_of_the_mean_size": 2.3, "mean_absolute_difference_in_changes_between_members_as_percent_of_their_mean_size": 40.9}, "RPBE against r²SCAN+rVV10": {"on_each_member's_sign": {"agree": 2, "disagree": 0}, "on_each_pair's_order": {"agree": 1, "disagree": 0}, "mean_difference": 0.015, "mean_absolute_difference_as_percent_of_the_mean_size": 4.3, "mean_absolute_difference_in_changes_between_members_as_percent_of_their_mean_size": 77.3}}}, {"quantity": "the saddle's energy from the gas, in eV", "methods_and_checks": ["Plane-wave PAW DFT on slabs in the DFT code, with no zero-point terms. A learned potential proposed the structures, r²SCAN+rVV10 converged them, and any other method is a single point on those. Where 17 saddles from the same search were set against experiments, mostly for small molecules on silicon and metals, r²SCAN+rVV10's energy from the gas was off by 0.38 eV on average (70% of their mean size), and too low in 16. Against seven measured activation energies of eliminations from silanes, halodisilanes and germanes in the gas, r²SCAN+rVV10 with zero-point terms was off by 0.18 eV on average (8%), and missed our mark on the changes between like reactions (0.28 eV off, or about 100% of their mean size). On those molecules ωB97M-V (7%) and CCSD(T) (5%) met our marks. The highest step of one atom's removal didn't predict the measured activation energies of eight whole etches of Si and SiO₂, and missed our mark. Three of those, all by halogens or their atoms, had a stage for which no path to a stable product was found, and the other five were off by 0.8 eV on average (about 80%). RPBE has no dispersion term, so can put a state that dispersion binds, as it does a large adsorbed molecule, far too high. The methods' agreement is therefore also counted without it. A value “on a cluster” is a hybrid's on the slab, corrected to the named method on a cluster that is cut from it, and so isn't independent of that hybrid's."], "members": [{"member": "H₂O", "note": "Its own record lists a doubt. Its path starts with one bond already parted, for which no saddle was located. In its adsorbed complex a proton is shared or has passed to a base.", "r²SCAN+rVV10": 0.3, "CCSD(T) on a cluster": 0.6, "HSE06-D3(BJ)": 0.4, "rev-vdW-DF2": 0.3, "RPBE": 1.02, "ωB97M-V": 0.41}, {"member": "none", "note": "Its own record lists a doubt. Its path starts with one bond already parted, for which no saddle was located. In its adsorbed complex a proton is shared or has passed to a base.", "r²SCAN+rVV10": 0.77, "CCSD(T) on a cluster": 0.9, "HSE06-D3(BJ)": 0.84, "rev-vdW-DF2": 0.82, "RPBE": 1.36, "ωB97M-V": 0.8}], "agreement": {"margin": 0.03, "all methods but CCSD(T) on a cluster and RPBE": {"on_each_member's_sign": {"agree": 2, "disagree": 0}, "on_each_pair's_order": {"agree": 1, "disagree": 0}}, "all methods": {"on_each_member's_sign": {"agree": 2, "disagree": 0}, "on_each_pair's_order": {"agree": 1, "disagree": 0}}, "HSE06-D3(BJ) against r²SCAN+rVV10": {"on_each_member's_sign": {"agree": 2, "disagree": 0}, "on_each_pair's_order": {"agree": 1, "disagree": 0}, "mean_difference": 0.085, "mean_absolute_difference_as_percent_of_the_mean_size": 15.9, "mean_absolute_difference_in_changes_between_members_as_percent_of_their_mean_size": 6.4}, "rev-vdW-DF2 against r²SCAN+rVV10": {"on_each_member's_sign": {"agree": 2, "disagree": 0}, "on_each_pair's_order": {"agree": 1, "disagree": 0}, "mean_difference": 0.025, "mean_absolute_difference_as_percent_of_the_mean_size": 4.7, "mean_absolute_difference_in_changes_between_members_as_percent_of_their_mean_size": 10.6}, "ωB97M-V against r²SCAN+rVV10": {"on_each_member's_sign": {"agree": 2, "disagree": 0}, "on_each_pair's_order": {"agree": 1, "disagree": 0}, "mean_difference": 0.07, "mean_absolute_difference_as_percent_of_the_mean_size": 13.1, "mean_absolute_difference_in_changes_between_members_as_percent_of_their_mean_size": 17.0}, "CCSD(T) on a cluster against r²SCAN+rVV10": {"on_each_member's_sign": {"agree": 2, "disagree": 0}, "on_each_pair's_order": {"agree": 1, "disagree": 0}, "mean_difference": 0.215, "mean_absolute_difference_as_percent_of_the_mean_size": 40.2, "mean_absolute_difference_in_changes_between_members_as_percent_of_their_mean_size": 36.2}, "RPBE against r²SCAN+rVV10": {"on_each_member's_sign": {"agree": 2, "disagree": 0}, "on_each_pair's_order": {"agree": 1, "disagree": 0}, "mean_difference": 0.655, "mean_absolute_difference_as_percent_of_the_mean_size": 122.4, "mean_absolute_difference_in_changes_between_members_as_percent_of_their_mean_size": 27.7}}}, {"quantity": "the adsorption energy, in eV", "methods_and_checks": ["Plane-wave PAW DFT on slabs in the DFT code, with no zero-point terms. A learned potential proposed the structures, r²SCAN+rVV10 converged them, and any other method is a single point on those. Where 17 saddles from the same search were set against experiments, mostly for small molecules on silicon and metals, r²SCAN+rVV10's energy from the gas was off by 0.38 eV on average (70% of their mean size), and too low in 16. Against seven measured activation energies of eliminations from silanes, halodisilanes and germanes in the gas, r²SCAN+rVV10 with zero-point terms was off by 0.18 eV on average (8%), and missed our mark on the changes between like reactions (0.28 eV off, or about 100% of their mean size). On those molecules ωB97M-V (7%) and CCSD(T) (5%) met our marks. The highest step of one atom's removal didn't predict the measured activation energies of eight whole etches of Si and SiO₂, and missed our mark. Three of those, all by halogens or their atoms, had a stage for which no path to a stable product was found, and the other five were off by 0.8 eV on average (about 80%). RPBE has no dispersion term, so can put a state that dispersion binds, as it does a large adsorbed molecule, far too high. The methods' agreement is therefore also counted without it. A value “on a cluster” is a hybrid's on the slab, corrected to the named method on a cluster that is cut from it, and so isn't independent of that hybrid's."], "members": [{"member": "H₂O", "note": "Its own record lists a doubt. Its path starts with one bond already parted, for which no saddle was located. In its adsorbed complex a proton is shared or has passed to a base.", "r²SCAN+rVV10": -1.77, "CCSD(T) on a cluster": -1.53, "HSE06-D3(BJ)": -1.78, "rev-vdW-DF2": -1.65, "RPBE": -0.98, "ωB97M-V": -1.62}, {"member": "none", "note": "Its own record lists a doubt. Its path starts with one bond already parted, for which no saddle was located. In its adsorbed complex a proton is shared or has passed to a base.", "r²SCAN+rVV10": -1.07, "CCSD(T) on a cluster": -0.92, "HSE06-D3(BJ)": -1.08, "rev-vdW-DF2": -0.95, "RPBE": -0.48, "ωB97M-V": -0.97}], "agreement": {"margin": 0.03, "all methods but CCSD(T) on a cluster and RPBE": {"on_each_member's_sign": {"agree": 2, "disagree": 0}, "on_each_pair's_order": {"agree": 1, "disagree": 0}}, "all methods": {"on_each_member's_sign": {"agree": 2, "disagree": 0}, "on_each_pair's_order": {"agree": 1, "disagree": 0}}, "HSE06-D3(BJ) against r²SCAN+rVV10": {"on_each_member's_sign": {"agree": 2, "disagree": 0}, "on_each_pair's_order": {"agree": 1, "disagree": 0}, "mean_difference": -0.01, "mean_absolute_difference_as_percent_of_the_mean_size": 0.7, "mean_absolute_difference_in_changes_between_members_as_percent_of_their_mean_size": 0.0}, "rev-vdW-DF2 against r²SCAN+rVV10": {"on_each_member's_sign": {"agree": 2, "disagree": 0}, "on_each_pair's_order": {"agree": 1, "disagree": 0}, "mean_difference": 0.12, "mean_absolute_difference_as_percent_of_the_mean_size": 8.5, "mean_absolute_difference_in_changes_between_members_as_percent_of_their_mean_size": 0.0}, "ωB97M-V against r²SCAN+rVV10": {"on_each_member's_sign": {"agree": 2, "disagree": 0}, "on_each_pair's_order": {"agree": 1, "disagree": 0}, "mean_difference": 0.125, "mean_absolute_difference_as_percent_of_the_mean_size": 8.8, "mean_absolute_difference_in_changes_between_members_as_percent_of_their_mean_size": 7.1}, "CCSD(T) on a cluster against r²SCAN+rVV10": {"on_each_member's_sign": {"agree": 2, "disagree": 0}, "on_each_pair's_order": {"agree": 1, "disagree": 0}, "mean_difference": 0.195, "mean_absolute_difference_as_percent_of_the_mean_size": 13.7, "mean_absolute_difference_in_changes_between_members_as_percent_of_their_mean_size": 12.9}, "RPBE against r²SCAN+rVV10": {"on_each_member's_sign": {"agree": 2, "disagree": 0}, "on_each_pair's_order": {"agree": 1, "disagree": 0}, "mean_difference": 0.69, "mean_absolute_difference_as_percent_of_the_mean_size": 48.6, "mean_absolute_difference_in_changes_between_members_as_percent_of_their_mean_size": 28.6}}}, {"quantity": "the reaction energy, in eV", "methods_and_checks": ["Plane-wave PAW DFT on slabs in the DFT code, with no zero-point terms. A learned potential proposed the structures, r²SCAN+rVV10 converged them, and any other method is a single point on those. Where 17 saddles from the same search were set against experiments, mostly for small molecules on silicon and metals, r²SCAN+rVV10's energy from the gas was off by 0.38 eV on average (70% of their mean size), and too low in 16. Against seven measured activation energies of eliminations from silanes, halodisilanes and germanes in the gas, r²SCAN+rVV10 with zero-point terms was off by 0.18 eV on average (8%), and missed our mark on the changes between like reactions (0.28 eV off, or about 100% of their mean size). On those molecules ωB97M-V (7%) and CCSD(T) (5%) met our marks. The highest step of one atom's removal didn't predict the measured activation energies of eight whole etches of Si and SiO₂, and missed our mark. Three of those, all by halogens or their atoms, had a stage for which no path to a stable product was found, and the other five were off by 0.8 eV on average (about 80%). RPBE has no dispersion term, so can put a state that dispersion binds, as it does a large adsorbed molecule, far too high. The methods' agreement is therefore also counted without it. A value “on a cluster” is a hybrid's on the slab, corrected to the named method on a cluster that is cut from it, and so isn't independent of that hybrid's. A relay comes back unchanged, so it can't change this energy. Any differences here only show which forms of the surface and the product each case's search found."], "members": [{"member": "H₂O", "note": "Its own record lists a doubt. In its adsorbed complex a proton is shared or has passed to a base.", "r²SCAN+rVV10": -0.46, "CCSD(T) on a cluster": -0.42, "HSE06-D3(BJ)": -0.48, "rev-vdW-DF2": -0.43, "RPBE": -0.49, "ωB97M-V": -0.46}, {"member": "none", "note": "Its own record lists a doubt. In its adsorbed complex a proton is shared or has passed to a base.", "r²SCAN+rVV10": -0.46, "CCSD(T) on a cluster": -0.42, "HSE06-D3(BJ)": -0.48, "rev-vdW-DF2": -0.43, "RPBE": -0.49, "ωB97M-V": -0.46}], "agreement": {"margin": 0.03, "all methods but CCSD(T) on a cluster and RPBE": {"on_each_member's_sign": {"agree": 2, "disagree": 0}, "on_each_pair's_order": {"agree": 0, "disagree": 0, "too_close_to_tell": 1}}, "all methods": {"on_each_member's_sign": {"agree": 2, "disagree": 0}, "on_each_pair's_order": {"agree": 0, "disagree": 0, "too_close_to_tell": 1}}, "HSE06-D3(BJ) against r²SCAN+rVV10": {"on_each_member's_sign": {"agree": 2, "disagree": 0}, "on_each_pair's_order": {"agree": 0, "disagree": 0, "too_close_to_tell": 1}, "mean_difference": -0.02, "mean_absolute_difference_as_percent_of_the_mean_size": 4.3, "mean_absolute_difference_in_changes_between_members_as_percent_of_their_mean_size": null}, "rev-vdW-DF2 against r²SCAN+rVV10": {"on_each_member's_sign": {"agree": 2, "disagree": 0}, "on_each_pair's_order": {"agree": 0, "disagree": 0, "too_close_to_tell": 1}, "mean_difference": 0.03, "mean_absolute_difference_as_percent_of_the_mean_size": 6.5, "mean_absolute_difference_in_changes_between_members_as_percent_of_their_mean_size": null}, "ωB97M-V against r²SCAN+rVV10": {"on_each_member's_sign": {"agree": 2, "disagree": 0}, "on_each_pair's_order": {"agree": 0, "disagree": 0, "too_close_to_tell": 1}, "mean_difference": 0.0, "mean_absolute_difference_as_percent_of_the_mean_size": 0.0, "mean_absolute_difference_in_changes_between_members_as_percent_of_their_mean_size": null}, "CCSD(T) on a cluster against r²SCAN+rVV10": {"on_each_member's_sign": {"agree": 2, "disagree": 0}, "on_each_pair's_order": {"agree": 0, "disagree": 0, "too_close_to_tell": 1}, "mean_difference": 0.04, "mean_absolute_difference_as_percent_of_the_mean_size": 8.7, "mean_absolute_difference_in_changes_between_members_as_percent_of_their_mean_size": null}, "RPBE against r²SCAN+rVV10": {"on_each_member's_sign": {"agree": 2, "disagree": 0}, "on_each_pair's_order": {"agree": 0, "disagree": 0, "too_close_to_tell": 1}, "mean_difference": -0.03, "mean_absolute_difference_as_percent_of_the_mean_size": 6.5, "mean_absolute_difference_in_changes_between_members_as_percent_of_their_mean_size": null}}}]}